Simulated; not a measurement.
{"formula": "Pd2HfSn", "space_group": "P4/mmm", "property": "band gap", "method": {"name": "HSE06, without phonons or spin–orbit coupling", "program": "dft", "known_error": "In our tests HSE06 closed several narrow gaps, of up to 0.3 eV, and an optical one of 0.75 eV. A zero can also be false where the real crystal has a lower symmetry."}, "caution": "The crystal's structure or ground state is in some doubt; see the notes after the results.", "values": {"band_gap_eV": 0.0, "band_gap_with_spin_orbit_eV": null}, "structure": {"cell": {"a": 3.469, "c": 6.135}, "sites": [["Pd", "2g", 0, 0, 0.2256], ["Hf", "1c", 0.5, 0.5, 0], ["Sn", "1d", 0.5, 0.5, 0.5]], "relaxed_in": "r²SCAN", "starting_structure": "a calculated one from the Alexandria database"}, "ground_state": {"method": "r²SCAN", "program": "dft", "energy_above_hull_meV_per_atom": 132, "band_gap_eV": 0.0, "band_gap_with_spin_orbit_eV": 0.0, "magnetic_order": "none"}, "notes_on_the_results": {"notes": ["HSE06 with spin–orbit coupling wasn't run, since so plain a metal would have no gap with it either.", "The remaining notes are on the crystal's structure and ground state.", "Another structure of this formula, one built by analogy in space group Fm-3m, lies 73 meV per atom below the crystal."]}, "run_times": {"this_property": ["HSE06 single point with band energies (4 atoms, 216 k-points, bands at 6 k-points): 21 s on 16 vCPUs (Intel Xeon)."]}}